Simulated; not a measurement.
{"formula": "Tl3CeY2Se6", "space_group": "C2/m", "property": "electric field gradients and quadrupole couplings", "method": {"name": "r²SCAN+rVV10", "program": "dft", "known_error": "In our tests on 74 crystals, none a known magnet or with a U, 83 quadrupole couplings lay typically 10% from the measured ones, but small ones can be far off, and in four salts with nearly degenerate d orbitals Fe's Mössbauer splittings were mostly 1.6 to 3 times too large."}, "notes": ["The gradients are for atoms at rest. Vzz is the tensor's principal value of largest size. A site's number counts its element's sites in the structure's order.", "Spin–orbit coupling is left out, which can move the gradients at and beside Tl and Ce. In our tests it moved some heavy elements' by next to nothing, and Bi's in Bi₂Se₃ by over half.", "We haven't compared a gradient at Tl1 and Tl2 with measurement, so the known error doesn't cover it.", "The gradients are those of the magnetic state, whose order, uneven filling of the orbitals or slight distortion can give a site a gradient or an asymmetry that the structure's symmetry forbids. Where it makes a site's atoms differ, the largest is given.", "The remaining notes are on the crystal's structure and ground state.", "r²SCAN leaves the 4f electron of trivalent Ce at the Fermi level, which can make an insulator a metal. A partly filled 4f shell has several states in r²SCAN, and a calculation can end in one that is up to 0.1 eV per atom above the lowest.", "The ground state leaves out spin–orbit coupling, which may narrow or close its gap.", "r²SCAN+rVV10 can choose the wrong magnetic order, or give one to a crystal that really has none."], "caution": "Some of these results are doubtful; see the notes after them.", "values": {"sites": {"Tl1": {"Vzz_1e21_V_per_m2": -6.76, "asymmetry": 0.3}, "Tl2": {"Vzz_1e21_V_per_m2": -5.92, "asymmetry": 0.33}, "Ce": {"Vzz_1e21_V_per_m2": null}, "Y": {"Vzz_1e21_V_per_m2": 0.81, "asymmetry": 0.29}, "Se1": {"Vzz_1e21_V_per_m2": 2.48, "asymmetry": 0.82, "Vzz_axis": "at 53° to its shortest bond (to Y)"}, "Se2": {"Vzz_1e21_V_per_m2": 2.75, "asymmetry": 0.69, "Vzz_axis": "at 52° to its shortest bond (to Y)"}}}, "structure": {"cell": {"a": 7.287, "b": 12.615, "c": 8.042, "beta": 107.57}, "sites": [["Tl", "2a", 0, 0, 0], ["Tl", "4g", 0, 0.3355, 0], ["Ce", "2d", 0, 0.5, 0.5], ["Y", "4h", 0, 0.1668, 0.5], ["Se", "4i", 0.226, 0, 0.7067], ["Se", "8j", 0.2413, 0.3285, 0.7093]], "relaxed_in": "r²SCAN+rVV10", "starting_structure": "a calculated one from the Alexandria database"}, "ground_state": {"method": "r²SCAN+rVV10", "program": "dft", "energy_above_hull_meV_per_atom": 3, "magnetic_order": "ferromagnetic", "kind_of_order_is_decided_in_this_method": false}, "notes_on_the_results": {"notes": ["In 10²¹ V/m², Vzz comes out as +2.98 (asymmetry 0.27) at Ce. That isn't given as a value, since the f shell may be partly filled, and this calculation can't be relied on for which of its orbitals are filled.", "Where the asymmetry is near 1, Vzz's sign and axis say little.", "The remaining notes are on the crystal's structure and ground state.", "The magnetic order is undecided, since the states that were compared may fill their orbitals differently.", "Beside the open 4f shell of trivalent Ce, the gap in r²SCAN+rVV10 usually opens at the 4f levels, and one of this size was typically a third of HSE06's in our tests."]}, "run_times": {"this_property": ["r²SCAN+rVV10 single point with electric field gradients, 2 runs (12 atoms, 5×5×5 k-mesh, spin-polarised): 79 to 90 s each on 16 vCPUs (Intel Xeon).", "r²SCAN+rVV10 single point (12 atoms, 5×5×5 k-mesh, spin-polarised): 1.8 min on 16 vCPUs (Intel Xeon).", "Together these used 73 vCPU-minutes."]}}